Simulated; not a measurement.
{"formula": "Ba2ZnHfTe5", "space_group": "Cmc2_1", "property": "band gap", "method": {"name": "HSE06, without phonons or spin–orbit coupling, but for the values that name the coupling", "program": "dft", "known_error": "In our tests on 27 semiconductors to which it gave under 1 eV, HSE06 missed the measured gap by 0.2 eV on average."}, "notes": ["The change that spin–orbit coupling makes to the gap is from HSE06 made self-consistent with it.", "In our tests on 16 gaps under 4 eV, HSE06 with the coupling was 0.2 eV narrower than measured on average, and it can be 1 eV narrower in an ionic crystal.", "Coordinates of k are in the reciprocal axes of the conventional cell.", "The remaining notes are on the crystal's structure and ground state.", "The ground state's band edges weren't searched for again with spin–orbit coupling, so its gap with that may be too wide. The ground state's two gaps alone don't show whether spin–orbit coupling has inverted the bands."], "values": {"band_gap_eV": 0.78, "gap_type": "indirect", "valence_top_at": "Γ", "conduction_bottom_at": "zone-boundary point k = (0, 1, 0)", "least_direct_gap_eV": 0.86, "least_direct_gap_at": "Γ", "band_gap_with_spin_orbit_eV": 0.52, "least_direct_gap_with_spin_orbit_eV": 0.6}, "structure": {"cell": {"a": 4.392, "b": 19.973, "c": 13.856}, "sites": [["Ba", "4a", 0, 0.1148, 0], ["Ba", "4a", 0, 0.1264, 0.3775], ["Zn", "4a", 0, 0.439, 0.2494], ["Hf", "4a", 0, 0.206, 0.6738], ["Te", "4a", 0, 0.0601, 0.6423], ["Te", "4a", 0, 0.2882, 0.0351], ["Te", "4a", 0, 0.3036, 0.3179], ["Te", "4a", 0, 0.348, 0.6858], ["Te", "4a", 0, 0.4998, 0.4125]], "relaxed_in": "r²SCAN+rVV10", "starting_structure": "a calculated one from the Alexandria database"}, "ground_state": {"method": "r²SCAN+rVV10", "program": "dft", "energy_above_hull_meV_per_atom": 29, "band_gap_eV": 0.46, "band_gap_with_spin_orbit_eV": 0.23, "magnetic_order": "none"}, "run_times": {"this_property": ["HSE06 single point with band energies, 2 runs (18 atoms, bands at 3 k-points): 50 s (20 k-points) and 57 s (24 k-points) on 32 vCPUs (AMD EPYC).", "HSE06 single point with band energies (18 atoms, 10 k-points, bands at 3 k-points): 41 s on 16 vCPUs (AMD EPYC).", "HSE06+SOC single point (18 atoms, 20 k-points): 4.8 min on 32 vCPUs (AMD EPYC).", "HSE06+SOC single point with band energies (18 atoms, 20 k-points, bands at 5 k-points): 7.9 min on 32 vCPUs (AMD EPYC).", "Together these used 7.9 vCPU-hours."]}}